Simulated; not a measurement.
{"material": "amorphous SiO₂/largely crystalline HfO₂ with an oxide layer of 50% Ba and 50% Li", "family": "dipole layers between amorphous silica and largely crystalline hafnia", "design": {"dopant": "Li", "codopant": "Ba", "share": 50}, "added_cations_1e14_per_cm2": {"Ba": 3.63, "Li": 3.63}, "method": "Learned potentials made this structure. NEP89 quenched the two films, and PET-MAD relaxed them, and then, with every mass set to 25 u, melted the middle of the stack at 5000 K, held it at 3200 K for 4.5 ps, cooled it to 1400 K in 9 ps and then to 100 K, and relaxed it. r²SCAN at 500 eV (PAW, Γ point, dipole correction) then relaxed it for up to 12 steps, towards 0.12 eV/Å. Atoms tagged 0 stayed where the potentials put them, and those tagged 2 moved as one body. The undoped stacks' and crystalline oxides' values were calculated beforehand in the DFT code, with the same PAW files. A threshold shift is the vacuum step of a blank, which is the same stack with a layer of HfO₂, less this stack's.", "check_against_measurements": "This method missed its check: for six elements, differences between mean shifts were 0.32 V off, where 0.25 was allowed and predicting no change gives 0.44. That supports a large change's direction, and not its size. The other quantities are unchecked. No measured shift was compared for Ba. No measured shift was compared for Li.", "limits": "There is no silicon channel, gate metal or fixed charge, and the layer was put at the interface by hand. The potentials have no explicit long-range electrostatics. PET-MAD's energies favour large dipoles more than r²SCAN's do, so it probably exaggerates differences between layers. The slab's free faces can set its gap. The melt's height is fixed by an assumed volume for each oxide, which the added thickness mostly repeats.", "note": "This is one small glass. Its step scatters from glass to glass by 0.6 to 1.2 V, depending on the layer, so only the mean of many is a prediction. A state's shares are as the DFT code divides it among the atoms, and another division would give other shares.", "zero_of_the_shifts": "The blank only adds HfO₂ to HfO₂, which should shift nothing, yet its vacuum step lies 0.26 ± 0.05 V from that of the stack with no layer, for an unknown cause. So the zero of these shifts is unsure by about that much, and those from the blank were mostly more negative than the measured ones.", "threshold_shift_of_all_cells_V": {"mean": -1.158, "standard_error": 0.077, "cells": 126, "mean_from_the_stack_with_no_layer": -0.893}, "r2SCAN": {"vacuum_step_hafnia_less_silica_eV": 1.538, "slab_gap_eV": 2.435, "highest_filled_state_shares": {"Si": 0.0, "O": 0.95, "Hf": 0.05, "Li": 0.0, "Ba": 0.0}, "lowest_empty_state_shares": {"Si": 0.35, "O": 0.62, "Hf": 0.0, "Li": 0.01, "Ba": 0.02}, "threshold_shift_V": -3.404, "largest_force_left_eV_per_angstrom": 0.291, "dopants": {"Ba": {"effective_coordination_number": 4.61, "oxygen_bond_angstrom": 2.653, "share_of_its_oxygens_on_Si": 0.44, "share_of_its_oxygens_on_Hf": 0.61}, "Li": {"effective_coordination_number": 3.14, "oxygen_bond_angstrom": 1.955, "share_of_its_oxygens_on_Si": 0.46, "share_of_its_oxygens_on_Hf": 0.62}}, "Si_O_Si_bridges": 43, "oxygens_on_one_Si": 11, "O_O_bonds": 0}, "structure_from_the_learned_potentials": {"cell_angstrom": [10.5, 10.5, 29.0], "elements": "Si O O O O Si O Si O O O O O O O O Si O O O O Si Si O Si Si Si Si O O O O O O O O O Si O O O Si Si O O O Si O Si Si Si Si O O Si O O O O O O O Si Si O O Si Si O Si O O O O O O O Hf O O O O O O Hf Hf Hf Hf Hf Hf Hf O O Hf Hf Hf Hf Hf Hf Hf Hf Hf Hf O O O O O Hf O O O Hf O O Hf O O O O O O O O O O O O O Hf O O Hf O O O O O Hf O O O O O O O Li Li O Ba Li Ba Li O O Ba Ba O", "tags": "00000110011001011111111110001000100000011011111001110100100101001111111022111212111212111222212111111221221221112122111222122212221122221112211211111111111111", "positions_angstrom": [[9.438, 1.567, 7.514], [3.667, 6.087, 7.673], [10.252, 8.343, 5.893], [7.912, 2.169, 7.667], [0.241, 3.894, 8.795], [1.675, 5.711, 12.208], [3.994, 1.798, 14.098], [0.986, 3.529, 7.422], [6.335, 0.138, 7.428], [7.757, 5.114, 14.735], [4.576, 0.53, 11.121], [3.45, 8.221, 9.196], [4.907, 9.695, 5.536], [3.278, 5.681, 11.728], [9.073, 8.654, 8.393], [1.335, 4.865, 13.487], [0.706, 0.564, 12.884], [6.996, 10.159, 11.883], [0.81, 5.38, 10.871], [2.825, 10.105, 15.344], [4.694, 9.822, 13.409], [6.105, 7.015, 10.89], [5.303, 2.842, 14.108], [0.203, 8.819, 17.918], [10.068, 4.898, 9.916], [6.342, 1.71, 7.783], [2.511, 9.424, 8.606], [1.383, 8.343, 6.097], [2.289, 0.255, 12.907], [2.467, 2.821, 7.544], [5.47, 8.047, 7.477], [5.261, 2.635, 6.967], [6.55, 2.475, 13.196], [9.355, 0.16, 6.733], [1.267, 4.969, 6.747], [10.402, 2.577, 6.658], [9.43, 6.233, 9.133], [3.481, 10.419, 5.948], [10.253, 1.352, 8.908], [2.619, 1.939, 9.99], [5.387, 6.444, 9.554], [2.72, 5.62, 6.427], [3.667, 9.421, 16.684], [9.002, 4.118, 10.794], [5.601, 1.883, 9.277], [5.194, 8.296, 11.411], [4.581, 4.719, 12.024], [7.583, 8.795, 6.148], [6.082, 9.27, 6.613], [4.255, 1.928, 10.34], [5.453, 9.876, 11.968], [9.004, 7.672, 9.686], [2.229, 6.995, 5.663], [0.39, 1.272, 11.394], [9.071, 9.065, 6.804], [2.196, 9.582, 5.378], [10.425, 9.598, 12.91], [1.453, 8.596, 7.703], [3.56, 4.339, 5.76], [7.572, 7.524, 10.483], [3.37, 10.364, 7.588], [1.672, 10.147, 9.747], [4.518, 7.212, 8.486], [3.714, 2.834, 6.447], [1.501, 7.391, 12.338], [9.795, 6.922, 16.258], [3.496, 0.256, 14.028], [10.483, 8.052, 12.332], [5.893, 5.711, 11.848], [1.116, 1.164, 9.95], [4.558, 3.368, 11.062], [3.457, 1.497, 5.517], [0.32, 9.869, 21.596], [3.825, 2.095, 21.804], [0.082, 6.191, 18.829], [5.006, 0.15, 16.24], [4.999, 8.361, 16.823], [7.324, 0.622, 23.184], [5.516, 3.491, 20.074], [7.319, 9.868, 21.597], [5.495, 3.157, 15.679], [7.808, 9.141, 17.792], [1.689, 0.89, 19.609], [5.571, 7.029, 23.615], [5.742, 7.146, 18.341], [3.823, 0.621, 23.183], [5.932, 1.843, 17.216], [7.424, 10.061, 19.542], [3.858, 4.559, 19.285], [2.072, 8.46, 22.08], [9.072, 3.213, 22.1], [9.07, 4.587, 23.569], [2.073, 1.772, 23.62], [9.096, 7.429, 18.084], [5.572, 8.459, 22.08], [0.319, 9.956, 19.576], [6.667, 9.418, 16.144], [7.221, 4.375, 19.405], [8.35, 6.916, 14.986], [3.622, 1.012, 19.431], [1.936, 7.24, 18.392], [7.321, 5.879, 23.194], [3.821, 5.88, 23.194], [5.951, 8.506, 19.833], [9.071, 7.028, 23.615], [5.57, 9.834, 23.547], [10.044, 8.25, 10.771], [2.07, 4.587, 23.569], [5.573, 3.211, 22.101], [7.154, 7.137, 16.638], [7.362, 3.145, 17.83], [2.611, 8.105, 16.802], [0.321, 5.878, 23.193], [9.063, 8.627, 19.995], [3.82, 4.619, 21.615], [0.323, 0.622, 23.183], [3.968, 2.53, 18.126], [9.158, 0.625, 19.129], [0.118, 1.494, 14.022], [0.321, 4.62, 21.613], [5.571, 4.587, 23.568], [7.322, 4.621, 21.614], [7.459, 0.797, 16.337], [0.322, 2.098, 21.804], [9.075, 9.832, 23.548], [2.07, 7.028, 23.613], [1.824, 8.471, 19.974], [3.822, 7.343, 21.798], [0.321, 7.342, 21.796], [9.072, 8.458, 22.08], [2.234, 5.085, 18.014], [0.212, 3.063, 17.566], [2.074, 3.211, 22.1], [9.073, 1.771, 23.622], [7.321, 7.342, 21.797], [7.324, 2.097, 21.805], [9.1, 3.615, 19.888], [5.544, 5.103, 18.118], [0.502, 4.205, 19.127], [5.575, 1.772, 23.622], [2.073, 9.834, 23.548], [7.619, 6.304, 19.046], [5.871, 0.777, 19.031], [3.817, 9.868, 21.595], [7.602, 8.816, 14.535], [3.39, 10.144, 18.109], [3.239, 7.763, 11.357], [9.012, 2.371, 18.452], [4.537, 4.218, 13.544], [10.045, 0.432, 16.377], [6.67, 4.625, 16.263], [2.314, 3.714, 15.887], [8.249, 9.406, 12.979], [3.848, 6.65, 19.127], [9.438, 7.175, 13.148], [7.707, 1.95, 11.038], [9.357, 3.862, 13.466], [2.191, 3.494, 20.021]]}, "structure_after_r2SCAN": {"cell_angstrom": [10.5, 10.5, 29.0], "elements": "Si O O O O Si O Si O O O O O O O O Si O O O O Si Si O Si Si Si Si O O O O O O O O O Si O O O Si Si O O O Si O Si Si Si Si O O Si O O O O O O O Si Si O O Si Si O Si O O O O O O O Hf O O O O O O Hf Hf Hf Hf Hf Hf Hf O O Hf Hf Hf Hf Hf Hf Hf Hf Hf Hf O O O O O Hf O O O Hf O O Hf O O O O O O O O O O O O O Hf O O Hf O O O O O Hf O O O O O O O Li Li O Ba Li Ba Li O O Ba Ba O", "tags": "00000110011001011111111110001000100000011011111001110100100101001111111022111212111212111222212111111221221221112122111222122212221122221112211211111111111111", "positions_angstrom": [[9.438, 1.567, 7.514], [3.667, 6.087, 7.673], [10.252, 8.343, 5.893], [7.912, 2.169, 7.667], [0.241, 3.894, 8.795], [1.807, 5.751, 12.086], [4.386, 2.0, 13.992], [0.986, 3.529, 7.422], [6.335, 0.138, 7.428], [8.256, 5.406, 15.113], [4.625, 0.546, 11.096], [3.45, 8.221, 9.196], [4.907, 9.695, 5.536], [3.437, 5.746, 11.688], [9.073, 8.654, 8.393], [1.444, 4.861, 13.312], [0.858, 0.708, 12.869], [7.064, 10.295, 11.893], [1.017, 5.497, 10.678], [3.068, 10.625, 15.472], [4.761, 9.927, 13.418], [6.174, 7.082, 10.875], [5.627, 3.081, 14.164], [0.948, 9.227, 18.08], [10.177, 4.958, 9.93], [6.342, 1.71, 7.783], [2.511, 9.424, 8.606], [1.383, 8.343, 6.097], [2.462, 0.58, 12.974], [2.467, 2.821, 7.544], [5.47, 8.047, 7.477], [5.261, 2.635, 6.967], [6.9, 2.788, 13.257], [9.355, 0.16, 6.733], [1.267, 4.969, 6.747], [10.402, 2.577, 6.658], [9.43, 6.233, 9.133], [3.481, 10.419, 5.948], [10.253, 1.352, 8.908], [2.689, 1.978, 9.966], [5.427, 6.502, 9.552], [2.72, 5.62, 6.427], [4.119, 10.026, 16.822], [9.195, 4.222, 10.924], [5.634, 1.921, 9.272], [5.288, 8.369, 11.428], [4.72, 4.786, 12.04], [7.583, 8.795, 6.148], [6.082, 9.27, 6.613], [4.312, 1.968, 10.366], [5.53, 9.958, 11.986], [9.062, 7.686, 9.695], [2.229, 6.995, 5.663], [0.487, 1.372, 11.376], [9.071, 9.065, 6.804], [2.196, 9.582, 5.378], [10.72, 9.682, 12.821], [1.453, 8.596, 7.703], [3.56, 4.339, 5.76], [7.622, 7.612, 10.456], [3.37, 10.364, 7.588], [1.696, 10.19, 9.728], [4.518, 7.212, 8.486], [3.714, 2.834, 6.447], [1.621, 7.427, 12.265], [10.019, 7.676, 16.418], [3.712, 0.533, 14.061], [10.625, 8.13, 12.312], [6.041, 5.756, 11.796], [1.17, 1.218, 9.934], [4.653, 3.39, 11.12], [3.457, 1.497, 5.517], [1.016, 10.377, 21.706], [4.52, 2.603, 21.914], [0.834, 6.65, 18.966], [5.382, 0.528, 16.117], [5.454, 9.148, 17.499], [8.019, 1.131, 23.294], [6.212, 3.939, 20.18], [8.015, 10.377, 21.707], [5.853, 3.412, 15.728], [8.219, 9.288, 17.932], [2.363, 1.416, 20.003], [6.267, 7.538, 23.725], [6.391, 7.648, 18.475], [4.518, 1.129, 23.293], [6.526, 2.286, 17.362], [8.041, 10.464, 19.61], [4.552, 5.043, 19.429], [2.767, 8.968, 22.19], [9.768, 3.721, 22.21], [9.766, 5.095, 23.679], [2.769, 2.281, 23.73], [9.865, 7.896, 18.426], [6.268, 8.968, 22.19], [1.046, 10.494, 19.68], [7.017, 9.791, 16.277], [7.9, 4.794, 19.494], [8.628, 7.294, 15.143], [4.239, 1.506, 19.612], [2.678, 7.712, 18.514], [8.017, 6.387, 23.304], [4.517, 6.388, 23.304], [6.64, 8.942, 20.04], [9.767, 7.537, 23.725], [6.266, 10.342, 23.657], [10.12, 8.264, 10.756], [2.765, 5.095, 23.679], [6.268, 3.72, 22.211], [7.05, 7.587, 16.384], [7.946, 3.521, 17.925], [3.242, 8.585, 16.854], [1.017, 6.387, 23.303], [9.75, 9.113, 20.101], [4.515, 5.128, 21.725], [1.018, 1.131, 23.293], [4.639, 3.026, 18.288], [9.8, 0.972, 19.084], [0.13, 1.535, 13.986], [1.016, 5.129, 21.724], [6.267, 5.096, 23.678], [8.018, 5.13, 21.724], [7.923, 1.074, 16.587], [1.018, 2.606, 21.914], [9.77, 10.34, 23.658], [2.766, 7.537, 23.723], [2.55, 8.984, 20.065], [4.518, 7.851, 21.908], [1.016, 7.851, 21.906], [9.768, 8.966, 22.19], [2.933, 5.547, 18.148], [0.914, 3.546, 17.766], [2.769, 3.72, 22.21], [9.768, 2.28, 23.732], [8.017, 7.85, 21.907], [8.019, 2.605, 21.916], [9.773, 4.062, 19.972], [6.21, 5.567, 18.252], [1.199, 4.662, 19.316], [6.27, 2.28, 23.732], [2.768, 10.342, 23.658], [8.322, 6.707, 19.016], [6.414, 1.134, 19.108], [4.513, 10.376, 21.705], [8.19, 9.343, 14.724], [3.636, 10.937, 18.076], [3.371, 7.837, 11.499], [9.752, 2.762, 18.434], [4.788, 4.411, 13.59], [10.405, 0.079, 16.175], [6.937, 5.169, 16.42], [2.932, 3.733, 16.286], [8.417, 9.713, 12.999], [4.532, 7.126, 19.277], [9.582, 7.337, 13.204], [7.806, 2.143, 11.067], [9.522, 3.967, 13.709], [2.9, 3.956, 20.135]]}, "run_times": ["melt and quench of 2 cells with the learned potential PET-MAD, 64 runs (158 atoms): 1,966 to 4,964 s each on 4 vCPUs (AMD EPYC, Intel Xeon).", "r²SCAN relaxation, 126 runs (158 atoms): 101 to 1,729 s each on 16 vCPUs (AMD EPYC, Intel Xeon).", "HSE06 single point, 4 runs (158 atoms): 410 to 620 s each on 16 vCPUs (AMD EPYC)."]}